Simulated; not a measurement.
{"fragment": "SiHBr3", "formula": "SiHBr3", "face": "Mo(321)", "about": "Part of a network of reactions for the thermal atomic layer deposition of Mo on itself. The slab was cut from the crystal at rev-vdW-DF2's lattice (a = 3.149 Å), and is 8.2 Å thick, with its lowest 45% of atoms held. It has narrow (110) terraces, between close-packed steps. In rev-vdW-DF2's tests of this slab with Cl, CO and an adatom, a finer k-mesh than the energies' moved an energy of adsorption by up to 0.02 eV (0.9%), a wider cell (where the site was the same) by 0.010 eV (0.5%), and more held layers by 0.007 eV (0.4%), where the percentages are of those energies' mean size.", "method": "Plane-wave PAW DFT. rev-vdW-DF2 made the structures and vibrations, from starts that learned potentials proposed, and r²SCAN+rVV10, optB88-vdW and RPBE are single points on those structures. optB88-vdW is close kin to rev-vdW-DF2, so their agreement shows little, and RPBE has no dispersion, so it binds large fragments too weakly. A star marks what is adsorbed. Each fragment is alone in its cell on a clean face, where a film that grows is crowded and rough. Energies are electronic, with no zero-point energy unless they say so. The slab is Mo66, with its lowest 30 atoms held, in a cell of 1.11 nm² by 27.5 Å, with a dipole correction. Its k-mesh is 2×2 shifted for structures and 3×3 for energies, which are extrapolated from a Gaussian smearing of 0.2 eV. Each energy had a search for lower electronic states. rev-vdW-DF2's also tested for a magnet, and the other methods have spin only where it found one. Free molecules and solids were relaxed in rev-vdW-DF2 too, in cells and meshes of their own, and each method has one cutoff for them and the slab. Atoms count as bonded within 1.22 times the sum of their covalent radii plus 0.1 Å, and hollows of different stacking aren't told apart. Wavenumbers are with the slab held still, so by the reduced mass the stretch of a bond to one of its atoms is too low, by up to about half where that atom is much the lighter.", "search": "The learned potential PET-MAD relaxed 112 starts, which were made by bringing the free molecule down onto the face, so a form that lies behind a barrier isn't among them. It then tried 64 changes to the lowest. Another learned potential relaxed 144 more starts. DFT relaxed 5 of the proposed structures.", "known_errors": ["Against 9 binding energies of H, O and small molecules on Ru, Rh and Ir, derived from measurements, the mean absolute error was 0.33 eV (29% of the mean size) in rev-vdW-DF2, 0.49 (43%) in r²SCAN+rVV10, 0.33 (29%) in optB88-vdW and 0.29 (25%) in RPBE. In rev-vdW-DF2, all of them were too strong. RPBE's error is mostly that of NH₃ and two alkanes, which it binds too weakly or not at all. In rev-vdW-DF2, 7 differences between them of over 0.2 eV (0.61 on average) were 25% off, and 100% had the right sign. So rev-vdW-DF2 missed our pass mark (0.2 eV and 25%, with differences under 50% off and 85% right in sign). Trends between faces are barely tested. No measured case had a halogen, a precursor or a large ligand, or was on Mo or a compound.", "A random 75 early fragments were searched again, about three times as hard and from another seed. In rev-vdW-DF2 that found a state over 0.1 eV lower (3% of a mean formation energy) in 6 of them, by at most 0.8 eV. The larger ones among them had had about 50 to 65 starts on PET-MAD, where later ones have 112."], "first_starts_that_became_something_else_on_PET-MAD": {"SiBr* + 2 Br* + H*": 43, "3 Br* + H* + Si*": 17, "SiH* + 3 Br*": 5}, "outcome": "No minimum was found in which it stays whole. In rev-vdW-DF2 the lowest of its starts relaxed to SiH* + 3 Br*.", "run_times": ["a search for a fragment's poses with the learned potential PET-MAD (71 atoms): 675 s on 16 vCPUs (Intel Xeon).", "relaxations with a learned potential, and not DFT (71 atoms): 32 s on one shared H100.", "rev-vdW-DF2 relaxation of a slab, 6 runs (66 to 71 atoms): 29 to 1,212 s each on 16 vCPUs (AMD EPYC, Intel Xeon).", "rev-vdW-DF2 single point on a slab, with a search for lower electronic states, 2 runs (66 atoms): 27 to 326 s each on 16 vCPUs (AMD EPYC).", "r²SCAN+rVV10 single point on a slab, with a search for lower electronic states (66 atoms): 185 s on 16 vCPUs (AMD EPYC).", "optB88-vdW single point on a slab, with a search for lower electronic states (66 atoms): 40 s on 16 vCPUs (AMD EPYC).", "RPBE single point on a slab, with a search for lower electronic states (66 atoms): 35 s on 16 vCPUs (AMD EPYC)."]}